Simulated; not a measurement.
{"formula": "La6Ir4Ag", "space_group": "Cmcm", "property": "Mössbauer parameters", "of": {"nucleus": "193Ir"}, "method": {"name": "r²SCAN", "program": "dft", "known_error": "These runs use's own PAW data, which differ from the ground state's."}, "notes": ["Spin–orbit coupling is left out, which can move the gradients at and beside Ir. In our tests it moved some heavy elements' by next to nothing, and Bi's in Bi₂Se₃ by over half."], "values": {"sites": {"Ir1": {"isomer_shift_mm_per_s": 3.58, "quadrupole_splitting_mm_per_s": 0.75, "Vzz_1e21_V_per_m2": 4.72, "asymmetry": 0.39, "Vzz_axis": "at 13° to its shortest bond (to La)"}, "Ir2": {"isomer_shift_mm_per_s": 3.48, "quadrupole_splitting_mm_per_s": 1.31, "Vzz_1e21_V_per_m2": 8.33, "asymmetry": 0.34, "Vzz_axis": "towards a neighbouring La"}}, "mean_isomer_shift_mm_per_s": 3.53}, "structure": {"cell": {"a": 4.229, "b": 13.946, "c": 21.217}, "sites": [["La", "4a", 0, 0, 0], ["La", "4c", 0, 0.171, 0.25], ["La", "8f", 0, 0.2674, 0.5824], ["La", "8f", 0, 0.4648, 0.1539], ["Ir", "8f", 0, 0.0997, 0.1308], ["Ir", "8f", 0, 0.3641, 0.044], ["Ag", "4c", 0, 0.847, 0.25]], "relaxed_in": "r²SCAN", "starting_structure": "a calculated one from the Alexandria database"}, "ground_state": {"method": "r²SCAN", "program": "dft", "energy_above_hull_meV_per_atom": 45, "magnetic_order": "none"}, "notes_on_the_results": {"notes": ["The parameters are for atoms at rest. Velocities are for the γ ray of 73 keV. The splitting has the sign of eQVzz, for the ground level's tabulated quadrupole moment Q of +751 mb (Stone, IAEA, INDC(NDS)-0833, 2021). A site's number counts its element's sites in the structure's order.", "By Löwdin's projections in the DFT code, Ir1's d orbitals hold 8.18 electrons, and dxy + dx²−y² − (dxz + dyz)/2 − dz² is +0.04, with z along the axis of Vzz; Ir2's d orbitals hold 8.20 electrons, and dxy + dx²−y² − (dxz + dyz)/2 − dz² is +0.08, with z along the axis of Vzz. These counts move charge from anions to cations, so they compare only between sites with like neighbours, and to about 0.03 electron. A positive imbalance makes Vzz more positive, but uneven p orbitals, which aren't counted, often outweigh it.", "The isomer shift is against Ir metal, from the density at the nucleus by a straight line that is fitted to the measured shifts of 7 sites. So few sites make the known error itself unsure, and five of them are complex ions, which we calculated in salts of our own choice."]}, "run_times": {"this_property": ["r²SCAN single point with electric field gradients (22 atoms, 300 k-points): 68 s on 16 vCPUs (Intel Xeon).", "r²SCAN single point with electric field gradients on a coarser k-mesh as a check (22 atoms, 160 k-points): 1.7 min on 4 vCPUs (Intel Xeon).", "r²SCAN single point (22 atoms, 160 k-points): 1.8 min on 16 vCPUs (Intel Xeon).", "Together these used 53 vCPU-minutes."]}}